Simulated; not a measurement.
{"formula": "ZrTa3C4", "space_group": "I4/mmm", "property": "surface energy and work function", "of": {"face": "(0 0 1)", "terminations": ["Ta2C2, with ZrTaC2 at 2.26 Å beneath it as cut", "ZrTaC2, with Ta2C2 at 2.26 Å beneath it as cut"]}, "method": {"name": "r²SCAN on a slab", "program": "dft", "known_error": "In our r²SCAN tests, work functions were 0.2 eV too low on average and up to 0.7 (37 faces of 16 crystals), and five elements' mean surface energies within 21% of measurement; compounds' are untested."}, "notes": ["The surface stress is rough: in our test on one face of a metal, it went from 0.8 to 1.9 N/m with the mesh and the thickness.", "The cut breaks 19.6 Ta–Ta (3.19 Å), 19.6 Zr–Ta (3.19 Å), 14.7 Ta–C (2.23 to 2.26 Å) and 4.9 Zr–C (2.29 Å) bonds per nm², for the two new faces together.", "The slab's two sides differ, so its energy and stress are their means, and any pair of numbers is in the order of the terminations.", "The slab is bare and stoichiometric. A learned potential (PET-OMat) chose its cut and starting positions, from which r²SCAN relaxed it, with its middle held. A reconstruction may have been missed, and no other thickness was tried.", "The values leave out spin–orbit coupling."], "structure": {"cell": {"a": 4.518, "c": 9.025}, "sites": [["Zr", "2a", 0, 0, 0], ["Ta", "2b", 0, 0, 0.5], ["Ta", "4d", 0, 0.5, 0.25], ["C", "4c", 0, 0.5, 0], ["C", "4e", 0, 0, 0.2532]], "relaxed_in": "r²SCAN", "starting_structure": "a calculated one, made by putting other elements into a structure from the Materials Project or the Crystallography Open Database and relaxing it with the learned potential PET-OMat", "slab": {"atoms": 24, "thickness_A": 13.5, "surface_cell": {"a": 4.52, "b": 4.52, "gamma": 90.0}}}, "values": {"mean_surface_energy_J_per_m2": 1.68, "work_function_eV": [3.6, 3.23], "mean_tensile_surface_stress_averaged_over_directions_N_per_m": 4.0, "outer_atoms_move_out_from_slab_middle_A": [{"C": 0.04, "Ta": -0.15}, {"C": 0.01, "Zr": -0.01, "Ta": -0.16}]}, "ground_state": {"method": "r²SCAN", "program": "dft", "energy_above_hull_meV_per_atom": 17, "magnetic_order": "none"}, "run_times": {"this_property": ["The learned potential PET-OMat, first guess at the structure, which DFT may not use (8 atoms): 8 s on 4 vCPUs (Intel Xeon).", "The learned potential PET-OMat, screening and relaxations of candidate slabs, 3 runs (at most 112 atoms): from 24 s (1 face) to 84 s (12 faces) on 16 vCPUs, summing to 2.5 min.", "r²SCAN relaxation in a fixed cell (40 atoms, 32 k-points, cell with vacuum, 7 steps): 2.2 min on 4 vCPUs (Intel Xeon 6975P-C).", "r²SCAN single point, 3 runs: from 31 s (8 atoms, 2,160 k-points) to 2.5 min (40 atoms, 72 k-points, cell with vacuum) on 4 vCPUs, summing to 4.3 min.", "r²SCAN relaxation in a fixed cell, 2 runs (24 atoms, 64 k-points, cell with vacuum): 18 s (5 steps) and 30 s (7 steps) on 16 vCPUs (AMD EPYC).", "r²SCAN single point, 2 runs (24 atoms, 144 k-points, cell with vacuum): 15 to 27 s each on 16 vCPUs (AMD EPYC).", "r²SCAN single point (8 atoms, 2,448 k-points): 42 s on 4 vCPUs (AMD EPYC).", "Together these used 94 vCPU-minutes.", "These runs were for 3 cuts of its faces together."]}}